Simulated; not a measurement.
{"formula": "Bi12TiO20", "space_group": "I23", "property": "relaxed structure and ground state", "method": {"name": "PBE0", "program": "dft", "in_general": "The crystal is relaxed with density functional theory in a plane-wave PAW code, using PBE0, a hybrid functional with a quarter of exact exchange, with spin. DFT starts from a learned potential's guess (PET-MAD or PET-OMat) where that lies near the starting structure, and from the starting structure too where the guess goes far. A few collinear magnetic orders are tried wherever a moment survives, and the relaxation keeps the starting symmetry unless such an order lowers it. All this is at 0 K, for perfectly ordered crystals, without zero-point energy, spin–orbit coupling, a Hubbard U or long-range dispersion forces. Here r²SCAN relaxes each crystal first and searches its magnetic orders. PBE0 then relaxes it again on a coarser k-mesh, and its energy is corrected to the usual mesh by the change that r²SCAN shows between the two. In HSE06, where we tested it, that leaves an error of about 2 meV per atom in an insulator, and up to 20 in a metal. Where both functionals give a crystal no moments and a gap of over 0.15 eV, and r²SCAN shows that the coarser mesh displaces its structure, that is corrected in the same way.", "caveats": ["Spin–orbit coupling, which is left out, may narrow this gap. In our tests on 266 insulators with bismuth, pooled over methods from PBE and r²SCAN to hybrids and G₀W₀, it took 0.45 eV off the gap in the median, and up to 1.7."]}, "values": {"volume_Å3_per_atom": 16.25, "density_g_per_cm3": 8.91, "formation_energy_eV_per_atom": -1.33, "band_gap_eV": 4.33, "least_direct_gap_eV": 4.71, "magnetic_order": "none"}, "structure": {"cell": {"a": 10.235}, "sites": [["Bi", "24f", 0.0172, 0.1773, 0.3184], ["Ti", "2a", 0, 0, 0], ["O", "8c", 0.1926, 0.1926, 0.1926], ["O", "8c", 0.3974, 0.3974, 0.3974], ["O", "24f", 0.0131, 0.3663, 0.7437]], "relaxed_in": "PBE0", "starting_structure": "a calculated one from the Materials Project", "before_relaxation": {"space_group": "I23", "cell": {"a": 10.18}, "sites": [["Bi", "24f", 0.0148, 0.1766, 0.3195], ["Ti", "2a", 0, 0, 0], ["O", "8c", 0.1941, 0.1941, 0.1941], ["O", "8c", 0.3961, 0.3961, 0.3961], ["O", "24f", 0.0114, 0.3679, 0.7515]]}}, "notes_on_the_results": {"notes": ["Relaxed Bi₁₂TiO₂₀: space group I23, 33 atoms in the primitive cell, 16.25 Å³ per atom, 8.91 g/cm³", "Neighbours: Bi has 5 O (3 at 2.06 to 2.22 and 2 at 2.61 to 2.64 Å) [1 more O at 3.17 Å]. Ti has 4 O at 1.82 Å [TiO₄ tetrahedron]. O1 has 3 Bi at 2.22 Å. O2 has 1 Ti at 1.82 Å and 3 Bi at 2.64 Å. O3 has 3 Bi (1 at 2.06, 1 at 2.20 and 1 at 2.61 Å, the nearest two 122° apart). The shortest Bi–Bi distance is 3.65 Å and Bi–Ti 3.73 Å.", "Formation energy: −1.330 eV per atom, from rhombohedral Bi (space group R-3m), ω-Ti (space group P6/mmm; PBE0 puts this form 12 meV per atom lower than hcp Ti) and O₂ molecules.", "Magnetism: no moments.", "r²SCAN had relaxed the crystal to 16.16 Å³ per atom.", "Band gap (PBE0): 4.33 eV, indirect, from Γ to H. The least direct gap is 4.71 eV, at a point near k = (0.53, 0, 0). Spin–orbit coupling, which is left out, may narrow this gap. In our tests on 266 insulators with bismuth, pooled over methods from PBE and r²SCAN to hybrids and G₀W₀, it took 0.45 eV off the gap in the median, and up to 1.7. On this structure r²SCAN's gap is 2.96 eV, and its least direct gap is 3.33 eV. Here k is in the reciprocal axes of the conventional cell."]}, "run_times": {"this_calculation": ["The learned potential PET-MAD, first guess at the structure, which DFT may not use (33 atoms): 13 s on 4 vCPUs (AMD EPYC).", "r²SCAN single point, 2 runs (33 atoms, 3×3×3 k-mesh): 13 s and 33 s (spin-polarised) on 4 vCPUs (AMD EPYC).", "r²SCAN single point (33 atoms, 5×5×5 k-mesh): 33 s on 16 vCPUs (Intel Xeon).", "r²SCAN relaxation, 2 runs (33 atoms): 12 s (3×3×3 k-mesh, 6 steps) and 15 s (5×5×5 k-mesh, 2 steps) on 16 vCPUs (AMD EPYC).", "PBE0 relaxation (33 atoms, 3×3×3 k-mesh, 6 steps): 6.3 min on 16 vCPUs (Intel Xeon).", "r²SCAN single point with band energies, 3 runs (33 atoms, 3×3×3 k-mesh): from 17 s (bands at 19 k-points) to 52 s (bands at 25 k-points) on 16 vCPUs, summing to 1.8 min.", "PBE0 single point with band energies (33 atoms, 3×3×3 k-mesh, bands at 2 k-points): 4.0 min on 16 vCPUs (Intel Xeon).", "Together these used 3.6 vCPU-hours."]}}